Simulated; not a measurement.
{"formula": "La3Co4Ni2", "space_group": "C2/m", "property": "altermagnetism and spin splitting", "method": {"name": "r²SCAN", "program": "dft", "known_error": "Its classing of a given order agreed with a second analysis for all 137 antiferromagnets in our tests, so it is as sure as the calculated order and structure."}, "notes": ["The remaining notes are on the crystal's structure and ground state.", "r²SCAN puts the magnetic metals Cr, Fe and Co too low in energy beside many of their compounds, so one that has been made can seem unstable, most of all where that element is among its competing phases.", "r²SCAN can give a metal moments that are too large, or that the real one lacks, and can choose the wrong order."], "values": {"is_altermagnet": false, "largest_spin_moment_within_a_sphere_μB": 1.74}, "structure": {"cell": {"a": 11.021, "b": 3.957, "c": 8.197, "beta": 98.66}, "sites": [["La", "2a", 0, 0, 0], ["La", "4i", 0.3366, 0, 0.3381], ["Co", "4i", 0.0524, 0, 0.3934], ["Co", "4i", 0.2761, 0, 0.9451], ["Ni", "4i", 0.3861, 0, 0.7294]], "relaxed_in": "r²SCAN", "starting_structure": "a calculated one from the Alexandria database"}, "ground_state": {"method": "r²SCAN", "program": "dft", "energy_above_hull_meV_per_atom": 95, "magnetic_order": "antiferromagnetic"}, "notes_on_the_results": {"notes": ["In the calculated order, spins are parallel out to 4.09 Å, and opposed in all of the Co1–Co2 pairs at 4.22 Å and in all of the Co2–Ni pairs at 4.24 Å. An element's sites are numbered as they come in the structure. The real crystal's pattern can be another.", "It isn't an altermagnet, since a translation takes one spin's atoms to the other's, which makes the two spins' bands the same at every k-point. None of the orders that were searched is one."]}}